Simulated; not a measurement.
{"property": "binding of a point defect to a dislocation", "host": "Si", "host_structure": "diamond-cubic", "dislocation": "Frank partial of vacancy type", "burgers_vector": "1/3⟨111⟩, 3.14 Å long", "line": "⟨110⟩", "fault_plane": "{111}", "form": "5/7 ring, with every atom fourfold (rings as seen along the line), which in r²SCAN lies 0.07 eV/Å above the lowest form found", "defect": "C in place of Si", "series": ["Substitutes for Si, and its vacancy, at the Frank partial of vacancy type in Si, by defect", "C in place of Si at the dislocations of Si, by dislocation", "Substitutional C at the Frank partial of vacancy type in diamond-cubic elements, by host"], "definition": "The defect's energy in the perfect crystal less that at its best place found at the core, each over the same cell without it, so that a positive value means attraction. The defect is defined by the atoms added and removed, and may take any shape. The main value has the Fermi level at the middle of each method's own gap, and on each side the charge that HSE06 makes stable there, among those found. The cores' own bands keep their filling.", "cell": "A periodic cell of 616 atoms, 15.4 Å long along the line, has two straight dislocations of opposite sign, joined by a ribbon of intrinsic stacking fault. Each lies 16 Å from the nearest other, and the cell was strained to cancel its mean stress, except along the line. One dislocation takes the defect.", "method": "Plane-wave PAW DFT in our DFT code, at 0 K, with no vibrations or spin–orbit coupling. Every run has a cutoff of 330 eV (the middle of its fade, and below the program's default for many elements) and Gaussian smearing of 0.01 eV. r²SCAN relaxed the structures, at its own lattice. The values in HSE06 and a dielectric-dependent r²SCAN hybrid (8.5% exact exchange, which is 1/ε∞ in r²SCAN) are single points on those. Each supercell's energy follows our DFT code's search for lower electronic states, magnetic ones included. The reference is a perfect supercell of 576 atoms with the same length along the line. Forces are under 0.02 eV/Å, at the k-point (¼, ¼, ¼). Charged cells have Kumagai and Oba's correction, with r²SCAN's static permittivity (a mean of 11.7), and the two cells are aligned by the potential at the atoms farthest from the cores. A charge counts only where our own test finds its carriers bound to the defect, and not spread through the cell or along a core. A carrier that only a hybrid's own relaxation would trap is missed.", "search": "At the core the learned potential PET-MAD made 65 relaxations, from unlike sites and from random leaps. At each charge of the main search another learned potential relaxed 45 starts. DFT relaxed 12 structures: the lowest of those and some sites picked for their strain or bonding, and at other charges its own lowest and some with a bond opened. The perfect crystal was searched likewise, with 3 in DFT.", "known_errors": "This kind of calculation missed its small check against measurements. In Si, r²SCAN binds neutral O 44% and neutral B 90% more strongly than measured, and neutral Au 53% more weakly, though measurements average over sites. A weaker check of sites, mostly against images of nitride alloys, passed with 9 of 10: in eight cases in GaN, AlN and diamond (four from one experiment) r²SCAN puts the solute on the observed side of the core, as its size alone would, and in GaN it picks the dislocation that gathers more Al, but not the one that gathers more Mg. Binding energies in other hosts, and the charge levels, are unchecked. In 15 repeats, a cell with 1.8 times the atoms changed r²SCAN's binding by 0.025 eV (3%) on average, and by up to 0.08 eV (20%) for a charged dopant in GaAs. In 5, a longer line changed it by 0.016 eV (1%) on average. In 29 random cases, two searches from different seeds, one twice as wide and neither with exchanges of atoms, gave main values within 0.05 eV in 25. For a vacancy and an interstitial in SiC they differed by 0.6 and 0.7 eV (19 and 66%). In 6 cases the energy at some charge differed by over 0.1 eV, so the other charges and the levels are less sure. On 67 bindings in 14 semiconductors, r²SCAN in VASP differed by 0.024 eV (2%) on average, and at most by 0.18 eV (43%), for Cu in InP. That leaves out five in which VASP ended in another spin state, and those in which it gave no value. In 58 tests of r²SCAN, PBEsol and RPBE on small cells, these settings gave forces within 0.5% of those at 600 eV with the default cores.", "charge": {"at_the_core": 0, "in_the_perfect_crystal": 0}, "binding_energy_eV": {"r²SCAN": 1.7, "HSE06": 1.74, "dielectric-dependent r²SCAN hybrid": 1.74}, "agreement": "All find attraction. They span 0.04 eV, or 2% of their mean size.", "by_charge": {"+2": {"r²SCAN at the core": "leaves holes in a band", "r²SCAN in the perfect crystal": "leaves holes in a band"}, "0": {"r²SCAN at the core": "4 Si at 1.92–1.96 Å, 0.0 μB", "r²SCAN in the perfect crystal": "4 Si at 2.01–2.02 Å, 0.0 μB", "binding_eV": {"r²SCAN": 1.7, "HSE06": 1.74}}, "−2": {"r²SCAN at the core": "leaves electrons in a band", "r²SCAN in the perfect crystal": "leaves electrons in a band"}}, "charge_levels": {"about": "Transitions between the charges that count, in eV above the perfect crystal's valence edge, so with no shallow, hydrogen-like ones. HSE06 has only the charges that r²SCAN makes stable in or near its gap, at the core or in the crystal. The core's are given only within the window in which the clean core stays neutral, as judged by the clean array's bands and by opening a bond to trap two carriers.", "r²SCAN": {"crystal's_gap": 0.77, "in_the_perfect_crystal": "none found", "window": [0.15, 0.54], "at_the_core": "none found", "binding_eV_with_the_Fermi_level_at_the_window's_ends": [1.7, 1.7]}, "HSE06": {"crystal's_gap": 1.15, "in_the_perfect_crystal": "none found", "window": [0.17, 0.92], "at_the_core": "none found", "binding_eV_with_the_Fermi_level_at_the_window's_ends": [1.74, 1.74]}}, "by_place": {"about": "r²SCAN's binding at each unlike place that it relaxed, with the charge 0 there and in the perfect crystal.", "columns": ["x from the core's middle (Å)", "y", "the clean site's volume (% over the crystal's)", "nearest atoms", "binding (eV)"], "rows": [[-3.2, 0.8, -10.0, "4 Si at 1.92–1.96 Å", 1.7], [-3.1, -1.3, -9.9, "4 Si at 1.91–1.97 Å", 1.66], [-4.1, 1.6, -9.1, "4 Si at 1.93–1.97 Å", 1.54], [-0.4, -0.2, -3.4, "4 Si at 1.96–2.06 Å", 0.04], [-7.3, 10.8, 0.2, "4 Si at 1.99–2.04 Å", -0.05, "between the dislocations"], [2.7, 3.2, 9.8, "3 Si at 1.92–1.94 Å", -1.23]]}, "structures_in_r²SCAN": {"about": "Of the main states. Atoms are given in Å from the guest, with z along the line, and at the core y normal to {111}. The crystal's nearest neighbours are 2.36 Å apart. A Löwdin charge depends on its basis, and suits only a comparison of the two places.", "clean_core": {"period_ang": 3.85, "in_7.70_ang_of_line": {"rings_of_3_4_5_or_7_atoms": {"5": 4, "7": 6}, "atoms_without_their_four_usual_neighbours": {}}, "shortest_and_longest_bonds_ang": {"Si–Si": [2.26, 2.56]}, "least_and_greatest_bond_angle_deg": [85, 134]}, "at_the_core": {"ang_from_the_core's_middle": 3.3, "side": "the extra half-plane's (compressed)", "clean_site's_Voronoi_volume_percent_over_the_crystal's": -10.0, "clean_site's_neighbours": {"Si": 4}, "electron's_potential_energy_at_the_clean_site_over_the_far_atoms'_eV": 0.58, "nearest_atoms": "4 Si at 1.92–1.96 Å", "ang_off_its_site": 0.05, "host_atoms_that_moved_over_0.3_bonds": 0, "Lowdin_charge_e": -0.85, "moment_added_to_the_cell_muB": 0.0, "atoms": ["C 0.00 0.00 0.00", "Si -0.01 -1.92 -0.07", "Si -0.85 0.68 1.60", "Si 1.91 0.28 0.10", "Si -0.85 0.67 -1.64", "Si 2.80 -0.93 -1.68", "Si 1.18 -2.62 1.82", "Si 1.19 -2.62 -1.96", "Si 2.42 2.54 -0.15", "Si -3.05 0.04 1.77", "Si -0.86 2.98 1.74", "Si -2.04 -2.95 -0.15", "Si 2.79 -0.92 2.09", "Si -3.04 0.04 -1.98", "Si -0.86 2.96 -1.99", "Si 0.00 0.05 -3.72", "Si 0.00 0.06 3.73", "Si 1.41 3.47 1.78", "Si -3.10 -2.26 1.76", "Si -4.15 0.82 -0.12"]}, "in_the_perfect_crystal": {"nearest_atoms": "4 Si at 2.01–2.02 Å", "ang_off_its_site": 0.0, "host_atoms_that_moved_over_0.3_bonds": 0, "Lowdin_charge_e": -0.77, "moment_added_to_the_cell_muB": 0.0, "relaxation_volume_from_the_cell's_pressure_ang3": -25.1, "atoms": ["C 0.00 0.00 0.00", "Si 0.00 2.01 0.00", "Si -1.90 -0.67 0.00", "Si 0.95 -0.67 1.65", "Si 0.95 -0.67 -1.65", "Si -1.08 3.05 1.88", "Si -1.08 3.05 -1.88", "Si -3.24 0.00 -1.88", "Si -3.24 0.00 1.88", "Si -2.15 -3.06 0.00", "Si 1.08 -3.06 1.87", "Si 1.08 -3.06 -1.87", "Si 2.17 3.05 0.00", "Si 3.24 0.01 1.87", "Si 3.24 0.01 -1.87", "Si 0.00 0.00 -3.76", "Si 0.00 0.00 3.76"]}}, "run_times": ["r²SCAN relaxation of the host alone in the dipole's cell, with a search for lower electronic states, in our DFT code (616 atoms): 462 s on 32 vCPUs (AMD EPYC).", "a search of a defect's sites and shapes, with the learned potential PET-MAD, 2 runs (576 to 616 atoms): 168 to 259 s each on 16 vCPUs (AMD EPYC, Intel Xeon).", "r²SCAN relaxation of the defect in the dipole's cell, with a search for lower electronic states, in our DFT code, 12 runs (616 atoms): 30 to 105 s each on one H100.", "relaxations with a learned potential, and not DFT, 6 runs (576 to 616 atoms): 4 to 9 s each on one shared H100.", "HSE06 single point of the defect in the dipole's cell, with a search for lower electronic states, in our DFT code (616 atoms): 52 s on one H100.", "HSE06 single point of the host alone in the dipole's cell, with a search for lower electronic states, in our DFT code (616 atoms): 51 s on one H200.", "r²SCAN relaxation of carriers that the clean core traps, in the dipole's cell, with a search for lower electronic states, in our DFT code, 2 runs (616 atoms): 401 to 707 s each on 32 vCPUs (AMD EPYC).", "dielectric-dependent r²SCAN hybrid single point of the defect in the dipole's cell, with a search for lower electronic states, in our DFT code (616 atoms): 70 s on one H100.", "dielectric-dependent r²SCAN hybrid single point of the host alone in the dipole's cell, with a search for lower electronic states, in our DFT code (616 atoms): 67 s on one H200.", "r²SCAN relaxation of the host alone in the perfect supercell, with a search for lower electronic states, in our DFT code (576 atoms): 321 s on 32 vCPUs (AMD EPYC).", "r²SCAN relaxation of the defect in the perfect supercell, with a search for lower electronic states, in our DFT code, 3 runs (576 atoms): 323 to 426 s each on 32 vCPUs (AMD EPYC).", "HSE06 single point of the defect in the perfect supercell, with a search for lower electronic states, in our DFT code (576 atoms): 44 s on one H200.", "HSE06 single point of the host alone in the perfect supercell, with a search for lower electronic states, in our DFT code (576 atoms): 47 s on one H100.", "dielectric-dependent r²SCAN hybrid single point of the defect in the perfect supercell, with a search for lower electronic states, in our DFT code (576 atoms): 59 s on one H200.", "dielectric-dependent r²SCAN hybrid single point of the host alone in the perfect supercell, with a search for lower electronic states, in our DFT code (576 atoms): 56 s on one H200."]}